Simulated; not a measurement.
{"formula": "Nb2NiTe2Se4", "space_group": "C2/m", "property": "electric field gradients and quadrupole couplings", "method": {"name": "r²SCAN+rVV10", "program": "our DFT code", "known_error": "In our tests on 74 crystals, 83 quadrupole couplings of various elements lay typically 10% from the measured ones, and within 25% four times in five, though small ones can be far off."}, "notes": ["The gradients are for atoms at rest. Vzz is the tensor's principal value of largest size. A coupling is the size of eQVzz/h, for the isotope's tabulated quadrupole moment Q (Stone, IAEA, INDC(NDS)-0833, 2021). A site's number counts its element's sites in the structure's order.", "Spin–orbit coupling is left out, which can move the gradients at and beside Te. In our tests it moved some heavy elements' by next to nothing, and Bi's in Bi₂Se₃ by over half.", "The gradient at Ni is less sure than the known error says. In our repeats of gradients over 0.3 × 10²¹ V/m² that passed our other checks, our DFT code's and VASP's sizes differed by over a quarter at 17 of 48 sites of Ni and 12 of 44 of Ir, against 4% of all others."], "caution": "Some of these results are doubtful; see the notes after them.", "structure": {"cell": {"a": 13.379, "b": 3.467, "c": 11.515, "beta": 125.9}, "sites": [["Ni", "2a", 0, 0, 0], ["Nb", "4i", 0.3128, 0, 0.7028], ["Te", "4i", 0.2307, 0, 0.1393], ["Se", "4i", 0.0095, 0, 0.2064], ["Se", "4i", 0.3471, 0, 0.488]], "relaxed_in": "r²SCAN+rVV10", "starting_structure": "a calculated one from the Open Quantum Materials Database"}, "values": {"sites": {"Ni": {"Vzz_1e21_V_per_m2": -7.78, "asymmetry": 0.17, "isotope": "61Ni", "quadrupole_coupling_size_MHz": 30.5, "highest_NQR_line_MHz": 15.3}, "Nb": {"Vzz_1e21_V_per_m2": 2.83, "asymmetry": 0.89, "Vzz_axis": "at 46° to its shortest bond (to Se)", "isotope": "93Nb", "quadrupole_coupling_size_MHz": 21.9, "highest_NQR_line_MHz": 3.4}, "Te": {"Vzz_1e21_V_per_m2": -14.6, "asymmetry": 0.62}, "Se1": {"Vzz_1e21_V_per_m2": -13.1, "asymmetry": 0.85}, "Se2": {"Vzz_1e21_V_per_m2": -1.69, "asymmetry": 0.08}}}, "ground_state": {"method": "r²SCAN+rVV10", "program": "our DFT code", "energy_above_hull_meV_per_atom": 121, "magnetic_order": "none"}, "notes_on_the_results": {"notes": ["By Löwdin's projections, Nb's d orbitals hold 4.10 electrons, and dxy + dx²−y² − (dxz + dyz)/2 − dz² is +0.15, with z along the axis of Vzz. These counts move charge from anions to cations, so they compare only between sites with like neighbours, and to about 0.03 electron. A positive imbalance makes Vzz more positive, but uneven p orbitals, which aren't counted, often outweigh it.", "At Ni, Te, Se1 and Se2, a coarser mesh of k-points may change the gradient by up to a quarter, or by 0.04 × 10²¹ V/m² where it is small.", "Where the asymmetry is near 1, Vzz's sign and axis say little."]}, "run_times": {"this_property": ["Our DFT code, r²SCAN+rVV10 single point with electric field gradients, 2 runs (9 atoms): 37 s (864 k-points) and 69 s (1,920 k-points) on 16 vCPUs (Intel Xeon).", "Our DFT code, r²SCAN+rVV10 single point (9 atoms, 450 k-points): 27 s on 16 vCPUs (Intel Xeon).", "Together these used 35 vCPU-minutes."]}}